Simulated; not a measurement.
{"formula": "Sc3Te4", "space_group": "C2/m", "property": "magnetic moments under pressure", "method": {"name": "r²SCAN+rVV10, from cells of slightly less and more volume with the shape and atoms relaxed, at 0 K", "program": "dft", "known_error": "In our tests of r²SCAN on three strongly magnetic metals, the net moment's fall with pressure was within 12% of the measured one in two of them, but three times too small in YFe₂, and in 29 crystals whose d ln m/d ln V was 1 or more, another meta-GGA found no magnetic order in half, and typically differed by a factor of two in the rest."}, "notes": ["The values leave out spin–orbit coupling."], "caution": "The crystal's structure or ground state is in some doubt; see the notes after the results.", "structure": {"cell": {"a": 15.221, "b": 4.114, "c": 7.209, "beta": 117.87}, "sites": [["Sc", "2a", 0, 0, 0], ["Sc", "4i", 0.254, 0, 0.2735], ["Te", "4i", 0.1182, 0, 0.4528], ["Te", "4i", 0.3709, 0, 0.0373]], "relaxed_in": "r²SCAN+rVV10", "starting_structure": "a calculated one from the Alexandria database"}, "values": {"log_moment_slope_with_log_volume": 5.17, "hydrostatic_bulk_modulus_GPa": 49.6}, "ground_state": {"method": "r²SCAN+rVV10", "program": "dft", "energy_above_hull_meV_per_atom": 5, "magnetic_order": "antiferromagnetic", "kind_of_order_is_decided_in_this_method": false}, "notes_on_the_results": {"notes": ["With 2% less and more volume (steps of 0.02 in ln V), and the shape and atoms relaxed, in the same magnetic order, the pressure changes by +1.03 and −0.95 GPa, which is a bulk modulus of 49.6 GPa. Each 1% of volume changes a by 0.31%, b by 0.35% and c by 0.38%, and the angles too.", "The integral of the spin density's size, which is 0.08 μB per atom, changes by −10.11% when squeezed and by +10.57% when stretched, so d ln m/d ln V is 5.17.", "The remaining notes are on the crystal's structure and ground state.", "The crystal lies 5 meV per atom above another structure of this formula, one built by analogy with a form of Y₃Te₄, in space group Pbam.", "The magnetic order is undecided, since the lowest states are too close to rank with confidence. DFT often gives a metal weak moments that the real one lacks, so this one's may not be real."]}, "run_times": {"this_property": ["r²SCAN+rVV10 relaxation in a fixed cell, 7 runs (14 atoms, 225 k-points, spin-polarised): from 32 s (2 steps) to 88 s (4 steps) on 16 vCPUs (AMD EPYC), summing to 7.5 min."]}}